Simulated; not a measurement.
{"formula": "MnAl2TeO8", "space_group": "Cmmm", "property": "refractive index and optical absorption", "method": {"name": "r²SCAN+U by independent particles, moved to HSE06's gap, without excitons, local fields, phonons or spin–orbit coupling", "program": "dft", "known_error": "We have no test on magnets, and in our tests on 54 other crystals with direct gaps over 1.2 eV, it missed the refractive index measured below the gap by 3% on average."}, "notes": ["In a magnet one shift for all transitions is crude, and those within an ion's own shell, which colour many such crystals, are missing. If p, d or f levels of Te form a band edge, spin–orbit coupling mixes them, which can brighten a weak or forbidden transition, though not one that parity forbids, and can shrink the spread between polarisations.", "The onsets share the error of HSE06's gap. In our tests on 44 magnetic insulators of 3d metals, HSE06 missed the measured gap, mostly an edge of absorption, by 0.7 eV on average, and was usually too wide.", "The remaining notes are on the crystal's structure and ground state.", "In our tests on oxides, the gap in r²SCAN with a U missed measured ones by 0.5 eV on average, and was about as often too wide as too narrow.", "r²SCAN+U can choose the wrong magnetic order, or give one to a crystal that really has none."], "caution": "Some of these results are doubtful; see the notes after them.", "structure": {"cell": {"a": 6.172, "b": 6.412, "c": 5.829}, "sites": [["Mn", "2a", 0, 0, 0], ["Al", "4l", 0, 0.5, 0.2395], ["Te", "2d", 0, 0, 0.5], ["O", "4g", 0.3037, 0, 0], ["O", "4h", 0.3097, 0, 0.5], ["O", "8n", 0, 0.1951, 0.2498]], "relaxed_in": "r²SCAN+U (U = 1.7 eV on Mn)", "starting_structure": "a calculated one from the Alexandria database"}, "values": {"refractive_index_at_long_wavelengths": 2.09, "electronic_permittivity": 4.36, "refractive_index_at_589_nm": 2.16, "refractive_index_at_589_nm_by_polarisation": {"along a": 2.24, "along b": 2.03, "along c": 2.21}, "birefringence_at_long_wavelengths": 0.185, "birefringence_at_589_nm": 0.218, "abbe_number": 19, "onset_of_direct_absorption_at_1_per_μm_eV": 3.32, "onset_above_band_gap_eV": 0.38, "onset_of_direct_absorption_at_10_per_μm_eV": 4.22, "direct_absorption_at_589_nm_per_μm": 0, "efficiency_of_an_ideal_solar_cell_0.5_μm_thick_by_direct_absorption_percent": 2.1}, "ground_state": {"method": "r²SCAN+U", "program": "dft", "energy_above_hull_meV_per_atom": 40, "magnetic_order": "antiferromagnetic"}, "notes_on_the_results": {"notes": ["Every transition is moved up by 1.28 eV, which makes the least direct gap 3.01 eV, as in HSE06. The band gap in HSE06 is 2.95 eV, and without phonons nothing is absorbed between the two.", "The transition across r²SCAN+U's least direct gap is forbidden or nearly so: its Kane energy 2|p|²/m is under 0.01 eV. The first transition at that point whose mean Kane energy is 1 eV or more lies 1.44 eV higher.", "Direct absorption that is under 1 per μm, but can still matter in a thick piece, begins at the least direct gap of 3.01 eV.", "Some polarisation reaches 1 per μm at 3.21 eV, and at 3.69 eV all of them do, a spread of 0.49 eV. By axis, it is first reached at 3.21 eV along a, 3.56 eV along b and 3.29 eV along c. In between, the strongest absorption falls back to 1.3 per μm, at 3.32 eV.", "Up to 10 eV, the mean ε₂, smoothed, has peaks of 4.9 at 4.9 eV, 4.7 at 6.4 eV and 2.3 at 8.2 eV.", "Sunlight (AM1.5G) offers 2.1 mA/cm² above the band gap of 2.95 eV, of which a film 500 nm thick on a mirror, with no reflection at its front, absorbs 0.9 by direct transitions. With only the radiative loss of a perfect absorber with that gap, a film's efficiency would be 2.1%.", "The order of its spins splits polarisations that the given structure makes alike, so the spread of the onsets is unsure, and the birefringence may owe something to that order."]}, "run_times": {"this_property": ["HSE06 single point with band energies (24 atoms, 36 k-points, bands at 7 k-points, spin-polarised): 56 s on 16 vCPUs (AMD EPYC).", "r²SCAN+U single point with independent-particle optics, 2 runs (24 atoms, 210 k-points, spin-polarised): 37 s (1 k-point for the optics, 42 empty bands) and 18 min (68 empty bands) on 16 vCPUs (AMD EPYC).", "Together these used 5.2 vCPU-hours."]}}